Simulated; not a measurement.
{"formula": "ZrTiAs", "space_group": "I4/mmm", "property": "thermal expansion", "method": {"name": "the quasi-harmonic approximation to first order (Grüneisen's relation), by finite displacements in r²SCAN", "program": "The DFT code for the forces and stresses, with our own scripts for the phonons and their sums", "known_error": "In our test of r²SCAN on 24 metals, mostly elements, the mean coefficient near 300 K was typically 10% from the measured one, and nine in ten were within 27%, while along an axis r²SCAN and PBEsol differed by up to 7 × 10⁻⁶/K in seven metals, and by 17 in a layered one."}, "notes": ["The phonons are frozen waves at 2 special wavevectors, in supercells of up to 24 atoms, with the crystal pulled and pushed by up to 0.8%.", "The modes and the stiffness are kept as at 0 K, so above 300 K a real crystal's coefficient usually rises further than these do.", "The full quasi-harmonic approximation, which lets the crystal soften as it swells and here, as a simplification, takes each frequency as a straight line in the strain, is no surer than the first order.", "In our test, a finer set of wavevectors typically moved the Grüneisen parameter of a group of modes by under 0.1, but by up to 0.4, and its mean frequency by up to 6%.", "The listed modes are at the volume of 0 K, and their Grüneisen parameters are for pressure from all sides. A single mode's is less sure than a group's, above all at a low frequency.", "In a metal the axes are much less sure than their mean.", "Left out are defects, melting and other changes of phase, and any anharmonicity beyond the modes' shift with strain.", "A mean coefficient is over the directions, and at one temperature unless a range is named. The bulk moduli are Reuss's bound. Those at 0 and 300 K are the static lattice's at those temperatures' volumes, so they have only the softening that comes from swelling. The modes are grouped by frequency, and their Grüneisen parameters are weighted by heat capacity. Those, the thermal pressures and any compliances are at the volume of 0 K with zero-point motion, and the mean coefficient is the thermal pressure over three times the modulus there.", "Wavevectors q are in the reciprocal axes of the conventional cell."], "values": {"mean_linear_expansion_at_300_K_1e-6_per_K": 7.9, "expansion_by_axis_at_300_K_1e-6_per_K": {"a": 9.9, "b": 9.9, "c": 4.1}, "thermal_pressure_by_axis_at_300_K_MPa_per_K": {"a": 3.6, "b": 3.6, "c": 2.8}, "compliances_at_0_K_per_TPa": {"S11 + S12": 3.66, "S13": -1.22, "S33": 4.61}, "mean_linear_expansion_by_temperature_1e-6_per_K": {"100 K": 4.5, "200 K": 7.2, "300 K": 7.9, "400 K": 8.3, "500 K": 8.4, "700 K": 8.6, "1000 K": 8.8, "1300 K": 8.9}, "mean_linear_expansion_from_300_to_1000_K_1e-6_per_K": 8.5, "fully_quasi_harmonic_expansion_at_300_K_1e-6_per_K": 8.2, "electrons_part_of_expansion_1e-6_per_K": 0.1, "mean_gruneisen_parameter_at_300_K": 1.55, "mean_frequency_by_third_of_the_modes_cm-1": {"lowest": 133, "middle": 199, "highest": 269}, "gruneisen_parameter_by_third_of_the_modes": {"lowest": 1.3, "middle": 1.7, "highest": 1.6}, "part_of_mean_expansion_by_third_of_the_modes_1e-6_per_K": {"lowest": 2.4, "middle": 2.9, "highest": 2.5}, "thermal_pressure_at_300_K_MPa_per_K": 3.4, "zero_point_swelling_percent_of_volume": 0.38, "volume_at_300_K_Å3_per_atom": 17.84, "density_at_300_K_g_per_cm3": 6.64, "static_bulk_modulus_GPa": 144, "bulk_modulus_at_0_K_GPa": 142, "bulk_modulus_at_300_K_GPa": 139, "heat_capacity_at_constant_pressure_at_300_K_J_per_K_mol_atoms": 23.6, "specific_heat_at_300_K_J_per_g_K": 0.331, "electrons_part_of_heat_capacity_J_per_K_mol_atoms": 0.4, "calculated_wavevectors": [{"at": "q = (1/4, 1/4, 1/2)", "percent_of_zone": 50.0, "modes_as_cm-1_and_gruneisen_parameter": [[84, 0.9], [115, 1.3], [121, 1.1], [147, 1.7], [164, 1.3], [168, 1.6], [170, 1.79], [184, 1.84], [192, 1.65], [212, 1.72], [218, 1.52], [219, 1.79], [222, 1.78], [250, 1.51], [261, 1.52], [271, 1.77], [273, 1.58], [338, 1.5]]}, {"at": "q = (1/4, 1/4, 1)", "percent_of_zone": 50.0, "modes_as_cm-1_and_gruneisen_parameter": [[95, 1.1], [110, 0.9], [123, 1.1], [137, 1.8], [164, 1.4], [170, 1.93], [170, 1.56], [193, 1.98], [201, 1.7], [206, 1.67], [208, 1.68], [219, 1.67], [220, 1.61], [250, 1.46], [260, 1.53], [272, 1.79], [273, 1.6], [338, 1.5]]}]}, "structure": {"cell": {"a": 3.778, "c": 14.875}, "sites": [["Zr", "4e", 0, 0, 0.1791], ["Ti", "4c", 0, 0.5, 0], ["As", "4e", 0, 0, 0.3709]], "relaxed_in": "r²SCAN", "starting_structure": "a measured one from the Crystallography Open Database"}, "ground_state": {"method": "r²SCAN", "program": "dft", "energy_above_hull_meV_per_atom": 0, "magnetic_order": "none"}, "notes_on_the_results": {"notes": ["The wavevectors were chosen by the learned potentials PET-OMAD and PET-MAD, which give 10.0 and 8.8 × 10⁻⁶/K for the mean coefficient at 300 K, on structures that the potentials relaxed and DFT didn't. In our tests such a set typically missed a denser one's mean coefficient by 1%, and one time in ten by 4%, and an axis by three times as much.", "No mode at these wavevectors has a negative Grüneisen parameter.", "In DFT the crystal has no imaginary mode at the wavevectors that were calculated for these numbers, near the volume that zero-point motion gives it. The electrons are smeared by 0.25 eV, which can hide an instability that comes from states near the Fermi level. The crystal is stable throughout the zone in the learned potentials PET-OMAD, PET-MAD and PET-OMat, on structures that the potentials relaxed and DFT didn't.", "A separate calculation of its harmonic spectrum, by frozen waves, found no imaginary mode at its own wavevectors."]}, "run_times": {"this_property": ["The learned potential PET-OMAD, relaxation, and quasi-harmonic phonons in supercells (6-atom unit cell): 84 s on 4 vCPUs (AMD EPYC).", "The learned potential PET-MAD, relaxation, and quasi-harmonic phonons in supercells (6-atom unit cell): 2.0 min on 4 vCPUs (AMD EPYC).", "The learned potential PET-OMat, relaxation, and quasi-harmonic phonons in supercells (6-atom unit cell): 83 s on 4 vCPUs (AMD EPYC).", "r²SCAN single point, 14 runs (6 atoms, 800 k-points): 8 to 27 s each on 4 vCPUs, summing to 4.3 min.", "r²SCAN single point, 36 runs (24 atoms, 72 k-points): 21 to 72 s each on 16 vCPUs, summing to 29 min.", "Together these used 8.3 vCPU-hours."]}}